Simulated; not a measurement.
{"property": "migration barrier of a dopant or an impurity", "host": "TiO2", "host_structure": "rutile", "guest": "Ar", "defect": "interstitial Ar", "charge": 0, "unpaired_electrons": 0, "choice_of_charge": "Only this charge was tried. It needn't be the stable one at a given Fermi level.", "definition": "The highest point of the lowest path that was found on which the guest can travel without end in at least one direction, counted from the defect's lowest form (a form is a relaxed local minimum), at a fixed charge and spin. As for diffusion in equilibrium, the path needn't pass through that form, though a guest that starts there has to get out of it first. The guest may take a host atom's site while that atom stays beside it (within 3.3 Å for the lowest form, unless the path has a lower one, and about 4.5 Å on the way, or 0.3 Å more in the larger cell). It leaves out the energy to form the defect, and any trapping at others.", "method": "Plane-wave PAW DFT in our DFT code, on the host's r²SCAN lattice, with the supercell fixed and all atoms free. Forms were relaxed from many starts and joined by climbing-image elastic bands, in r²SCAN at 420 eV, in 72 sites with one mean-value k-point. The search then went on from its low forms and hops in 270 sites with one mean-value k-point. In all it took 105 relaxations and 92 bands in r²SCAN. r²SCAN's barrier is from single points on the deciding structures, at 520 eV with 2×2×2 k-points. HSE06's adds to each of those the change from r²SCAN to HSE06 in the 72-site cell, where both relaxed the forms and the bands. HSE06 had no search of its own. The barrier has no spin polarisation. Single points at 420 eV, with the searches' k-points, then tested the lowest form and the highest saddle against r²SCAN's triplet and, if that lay under 2.5 eV above, against a start with opposite spins. Warnings about magnetism can come from those. There is no zero-point, thermal, spin–orbit or added dispersion term.", "known_errors": "Against measured barriers of interstitials, r²SCAN missed 13 in covalent semiconductors, mostly silicon, by 0.11 eV on average (at worst 0.75 too low); 5 of H, Li and He in TiO₂, SnO₂ and In₂O₃ by 0.42 eV on average (at worst 1.15 too low); and 10 loosely measured ones, most in nitrides, by 0.43 eV on average (at worst 1.15 too low). HSE06 did about as well. None was of a halogen or in HfO₂, ZrO₂ or Al₂O₃, and a measured barrier can include trapping or be along a harder direction. The search can miss a lower form or path. A second one, with other random starts and twice the effort, moved 3 of 97 barriers by over 0.1 eV. VASP, on the same structures, came within 0.02 eV of 18 r²SCAN barriers of closed-shell defects in hosts with a gap, on average, and 0.11 at worst.", "doubts": ["Some of these results are doubtful; see the notes after them."], "migration_barrier_eV": {"r2SCAN": 0.91, "HSE06": 1.0}, "r2SCAN_barrier_is_for_travel": "along [0 0 1]", "directions": {"about": "These are r²SCAN's as relaxed, and those by extent count from form A. Directions and planes are in the conventional cell, and stand for their equivalents, which together may span more dimensions than one path does. All but the lowest had a lighter search, and so are upper bounds.", "r2SCAN_barriers_by_extent_of_travel_eV": {"along [0 0 1]": 0.91, "in all three dimensions": 1.25}}, "path": {"about": "Structures and energies here are r²SCAN's as relaxed, before the final single points, and energies count from form A. A letter stands for all of a form's copies by symmetry, and a hop may be taken either way. Up to five of the lowest forms are listed, with those on the path. Other atoms than those named may lie well off their sites.", "forms": {"A": {"r2SCAN_energy_eV": 0.0, "is": "Ar between the sites, with a displaced Ti atom 3.2 Å from it. Nearest to the guest are 8 O at 2.34 to 2.88 Å and 2 Ti at 2.77 Å."}, "B": {"r2SCAN_energy_eV": 0.29, "is": "Ar 1.0 Å from a site of Ti, with a displaced Ti atom 2.7 Å from it. Nearest to the guest are 8 O at 2.37 to 2.94 Å and 3 Ti at 2.68 to 2.76 Å."}, "C": {"r2SCAN_energy_eV": 0.36, "is": "Ar between the sites, with a displaced O atom 2.3 Å from it. Nearest to the guest are 6 O at 2.32 to 2.49 Å and 3 Ti at 2.44 to 2.56 Å."}, "D": {"r2SCAN_energy_eV": 0.48, "is": "Ar 0.9 Å from a site of O, with a displaced Ti atom 2.9 Å from it. Nearest to the guest are 6 O at 2.30 to 2.67 Å and 2 Ti at 2.60 Å."}, "E": {"r2SCAN_energy_eV": 0.89, "is": "Ar between the sites. Nearest to the guest are 4 O at 2.31 to 2.39 Å, 2 Ti at 2.50 to 2.53 Å, 3 O at 2.61 to 2.76 Å and 2 Ti at 2.83 to 2.88 Å."}}, "hops": [{"hop": 1, "between": ["C", "A"], "largest_moves": "Ti by 1.5 Å and Ar by 0.6 Å", "r2SCAN_energies_along_it_eV": [0.37, 0.75, 0.39, 0.16, -0.01]}, {"hop": 2, "between": ["E", "C"], "largest_moves": "O by 0.9 Å and Ar by 0.8 Å", "r2SCAN_energies_along_it_eV": [0.89, 0.91, 0.71, 0.47, 0.36]}, {"hop": 3, "between": ["C", "E"], "largest_moves": "Ar by 1.0 Å and O by 0.9 Å", "r2SCAN_energies_along_it_eV": [0.37, 0.56, 0.91, 0.91, 0.89], "is_the_highest": true}], "a_sequence_of_hops_that_repeats": [1, 2, 3, 1], "at_the_highest_saddle": "Nearest to the guest are 4 O at 2.33 to 2.40 Å, 2 Ti at 2.49 to 2.50 Å, 3 O at 2.63 to 2.74 Å and 2 Ti at 2.88 to 2.90 Å.", "in_HSE06": "Its value is from another path than this one, which comes close in r²SCAN."}, "r2SCAN_as_relaxed_by_sites_in_the_supercell_eV": {"72": 0.79, "270": 0.91, "72, for the larger cell's form and saddle": 0.78}, "structures": {"about": "The cells are the host's r²SCAN ones. The atoms are those within 4.5 Å of the guest, in Å from it, as r²SCAN relaxed them. The saddle needn't lie beside the lowest form.", "space_group": "P4_2/mnm (136)", "conventional_cell_ang": [[4.597, 0.0, 0.0], [0.0, 4.597, 0.0], [0.0, 0.0, 2.953]], "supercell_ang": [[13.791, 0.0, 0.0], [0.0, 13.791, 0.0], [0.0, 0.0, 14.767]], "lowest_form": ["Ar 0.00 0.00 0.00", "O -0.26 2.32 0.00", "O -0.44 -1.50 -1.87", "O -0.44 -1.50 1.87", "O 1.89 -1.81 0.00", "Ti 0.94 2.11 1.53", "Ti 0.94 2.11 -1.53", "O 2.33 0.58 1.47", "O 2.33 0.58 -1.47", "O -2.40 0.57 -1.48", "O -2.40 0.57 1.48", "O 0.03 1.12 2.89", "O 0.03 1.12 -2.89", "Ti -3.18 -0.17 0.00", "Ti 0.96 -2.67 -1.46", "Ti 0.96 -2.67 1.47", "Ti -1.35 -0.40 -2.89", "Ti -1.35 -0.40 2.89", "O -2.70 -1.91 0.00", "Ti 3.33 -0.32 0.00", "O 2.06 2.81 0.00", "O 0.05 -3.53 0.00", "O 1.91 -1.75 2.98", "O 1.91 -1.75 -2.98", "O -2.75 2.97 0.00", "O -0.29 3.65 1.76", "O -0.29 3.65 -1.76", "Ti -1.09 4.07 0.00", "Ti 3.16 -0.29 -2.94", "Ti 3.16 -0.29 2.94", "O -2.80 -1.73 -2.96", "O -2.80 -1.73 2.96"], "highest_saddle": ["Ar 0.00 0.00 0.00", "O -1.23 -1.65 1.09", "O 1.96 -0.84 -0.93", "O -1.41 1.58 -1.05", "O 1.28 1.89 0.71", "Ti 0.36 -2.27 -0.97", "Ti -2.35 0.19 0.85", "O -0.62 -1.15 -2.28", "O -1.19 1.13 2.13", "O 1.62 -0.62 2.12", "Ti 2.78 0.26 0.71", "Ti 0.20 2.76 -0.86", "O 1.12 1.66 -2.23", "Ti 0.10 -2.10 2.15", "O -2.92 -0.61 -0.78", "Ti -2.11 0.43 -2.22", "O 1.12 -2.89 0.66", "Ti 0.33 2.57 2.09", "Ti 2.54 0.25 -2.25", "O -0.66 3.50 0.70", "O -1.12 -3.47 -0.84", "O 3.46 1.19 -0.80", "O -0.68 -1.12 3.69", "O -3.14 -0.53 2.29", "O -3.53 1.66 0.70", "O 1.14 -2.99 -2.37", "O -1.16 1.20 -3.77", "O 1.13 1.67 3.63", "O 1.65 -0.62 -3.77", "Ti -1.98 0.35 3.71", "O 4.02 -1.11 0.70", "O 3.47 1.15 2.18", "Ti 0.15 -1.92 -3.81", "O -0.56 3.61 -2.35", "Ti 2.44 0.18 3.61", "O 1.63 4.05 -0.82", "O -1.04 -3.69 2.31"]}, "notes_on_the_results": {"doubts": ["In r²SCAN a form with the displaced host atom further from the guest, or the host further rearranged, lies up to 0.3 eV below the lowest compact form. It isn't the zero here, so the barrier may be too low by that much, or the defect may break up before it travels."]}, "warnings_in_any_run_including_those_set_aside": {"cutoff_below_recommended": "The cutoff of 420 eV is below the recommended 510 eV.", "changed_orbitals": "An atom's p, d or f electrons moved to other orbitals or atoms between two SCF runs.", "neb_end_point": "The first end point is at least 0.005 eV higher than another geometry on the same side of the energy maximum, so the barrier from this end point is underestimated.", "barrier_in_doubt": "The path is highest at an end point, so it has no barrier, to the accuracy of force_tolerance.", "neb_electronic_states": "The barrier may be based on energies from two different electronic states.", "lost_moment": "An atom or the cell lost its initial magnetic moment.", "no_starting_moments": "The calculation may have missed a lower-energy magnetic state."}, "run_times": ["a first look at one charge, with several r²SCAN relaxations side by side, in our DFT code (73 atoms): 215 s on 16 vCPUs (AMD EPYC).", "a stretch of the search, which is many r²SCAN relaxations and elastic bands, in our DFT code, 5 runs (73 to 271 atoms): 58 to 6,830 s each on 16 vCPUs (AMD EPYC).", "r²SCAN single point, in our DFT code, 2 runs (73 atoms): 16 to 17 s each on 16 vCPUs (AMD EPYC).", "r²SCAN single point, at the higher cutoff and on the finer mesh, in our DFT code, 4 runs (271 atoms): 285 to 343 s each on 16 vCPUs (AMD EPYC).", "relaxations in r²SCAN and then in HSE06, in our DFT code (73 atoms): 66 s on 16 vCPUs (AMD EPYC).", "elastic bands in r²SCAN and then in HSE06, with their ends' relaxations, in our DFT code, 3 runs (73 atoms): 342 to 445 s each on 16 vCPUs (AMD EPYC).", "HSE06 single point, in our DFT code (73 atoms): 49 s on 16 vCPUs (AMD EPYC).", "r²SCAN single points that test a closed shell against spin-polarised states, in our DFT code, 3 runs (73 to 271 atoms): 39 to 700 s each on 16 vCPUs (AMD EPYC)."]}